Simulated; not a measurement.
{"material": "amorphous Fe₆₅P₁₉B₁₆", "nominal_atomic_percent": {"B": 16.0, "Fe": 65.0, "P": 19.0}, "how_its_cells_were_made": "The learned potential PET-OMat-S 1.0 cooled 4 melts of about 100 atoms (starting temperature 2200 to 2500 K) at 62 to 68 K/ps, with its pressure corrected to DFT's, to 45% of their starting temperature, and then to 300 K in a few ps. VASP, in r²SCAN at one k-point, with collinear spin from a ferromagnetic start, then relaxed each glass's atoms and volume at 0 K. So fast a quench leaves more disorder than a real glass has, and the composition may really crystallise or unmix.", "cell": "Number 1 of 4. One cell's values scatter about the glass's.", "atoms_in_the_cell": {"B": 16, "Fe": 63, "P": 18}, "structure": {"method": "A learned potential's quench, relaxed in r²SCAN by VASP.", "cubic_cell_side_angstrom": 10.15, "positions_angstrom": {"B": [[7.69, 2.76, 0.03], [6.12, 7.63, 4.12], [6.73, 9.29, 1.68], [5.96, 3.17, 10.12], [1.1, 8.75, 5.05], [4.89, 4.74, 6.45], [9.86, 8.11, 6.01], [3.76, 5.62, 9.12], [7.26, 8.42, 3.14], [1.93, 6.11, 3.19], [4.45, 7.72, 4.67], [1.45, 5.72, 6.38], [9.09, 0.65, 4.59], [5.55, 6.28, 9.09], [6.79, 4.3, 3.95], [5.42, 4.62, 2.82]], "Fe": [[3.77, 10.0, 4.94], [9.58, 6.23, 6.97], [8.72, 4.68, 4.97], [5.12, 4.27, 8.43], [8.18, 0.17, 2.7], [2.61, 8.12, 3.82], [7.01, 6.1, 2.87], [2.92, 4.46, 6.93], [0.01, 10.11, 6.16], [9.41, 3.86, 0.85], [9.22, 2.79, 8.72], [6.51, 1.37, 1.3], [5.69, 5.82, 4.94], [2.4, 5.84, 1.02], [1.28, 4.38, 4.62], [2.61, 0.44, 7.46], [4.55, 6.58, 2.88], [0.42, 3.96, 6.99], [9.46, 8.6, 3.85], [7.1, 3.73, 1.86], [1.11, 7.78, 1.95], [0.82, 9.85, 9.95], [6.59, 3.71, 5.94], [4.32, 6.57, 7.22], [5.19, 0.24, 6.98], [5.92, 8.28, 8.52], [9.73, 5.95, 2.76], [0.13, 2.29, 4.66], [8.03, 7.08, 4.93], [7.41, 9.73, 5.07], [8.61, 7.96, 1.55], [6.7, 2.34, 8.18], [2.89, 3.91, 9.63], [8.63, 2.02, 6.44], [10.08, 6.35, 0.09], [4.52, 2.54, 6.66], [1.25, 2.06, 9.79], [6.04, 7.46, 0.85], [1.85, 7.8, 6.68], [4.37, 1.86, 9.25], [0.61, 6.71, 4.74], [9.01, 1.31, 0.57], [3.13, 6.08, 5.06], [7.71, 9.51, 10.07], [5.16, 9.05, 3.05], [5.81, 8.22, 6.1], [3.78, 7.56, 9.56], [2.7, 2.11, 3.56], [5.28, 2.82, 3.93], [7.67, 10.1, 7.51], [2.63, 0.0, 2.0], [7.92, 7.17, 9.25], [7.29, 4.67, 9.41], [1.02, 0.09, 3.73], [9.9, 8.38, 8.19], [4.54, 2.86, 1.48], [5.05, 5.13, 0.75], [1.79, 6.03, 8.42], [7.76, 2.29, 3.91], [0.68, 1.98, 2.13], [4.84, 9.77, 0.66], [6.76, 5.94, 7.18], [3.35, 4.6, 2.97]], "P": [[2.95, 0.07, 9.71], [2.51, 2.61, 7.88], [4.57, 1.01, 2.82], [8.26, 4.24, 7.33], [0.02, 9.83, 1.79], [2.33, 3.33, 1.5], [3.83, 8.71, 7.59], [3.46, 3.68, 4.95], [9.5, 3.64, 3.06], [6.34, 1.54, 5.63], [6.02, 0.35, 9.06], [0.68, 4.38, 9.34], [1.51, 7.82, 9.67], [3.6, 8.05, 1.58], [9.77, 0.62, 8.29], [1.83, 1.13, 5.52], [8.08, 5.8, 0.98], [7.9, 7.94, 7.06]]}}, "density": {"method": "The volume that VASP's r²SCAN gave after the learned potential's quench.", "known_error": "Against 31 measured amorphous metals it was 3% high on average, and its root-mean-square error in a change was 9%.", "g_per_cm3": 6.75}}